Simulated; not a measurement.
{"formula": "La2ScGa", "space_group": "P2_1/m", "property": "electric field gradients and quadrupole couplings", "method": {"name": "r²SCAN", "program": "dft", "known_error": "In our tests on 74 crystals, 83 quadrupole couplings of various elements lay typically 10% from the measured ones, and within 25% four times in five, though small ones can be far off."}, "notes": ["The gradients are for atoms at rest. Vzz is the tensor's principal value of largest size. A coupling is the size of eQVzz/h, for the isotope's tabulated quadrupole moment Q (Stone, IAEA, INDC(NDS)-0833, 2021). A site's number counts its element's sites in the structure's order."], "caution": "Some of these results are doubtful; see the notes after them.", "structure": {"cell": {"a": 6.621, "b": 5.116, "c": 6.945, "beta": 109.47}, "sites": [["La", "2e", 0.1203, 0.25, 0.3767], ["La", "2e", 0.6631, 0.25, 0.7606], ["Sc", "2e", 0.2383, 0.25, 0.8992], ["Ga", "2e", 0.6211, 0.25, 0.2605]], "relaxed_in": "r²SCAN", "starting_structure": "a calculated one from the Alexandria database"}, "values": {"sites": {"La1": {"Vzz_1e21_V_per_m2": 13.7, "asymmetry": 0.91, "isotope": "139La", "quadrupole_coupling_size_MHz": 68.2, "highest_NQR_line_MHz": 13.3}, "La2": {"Vzz_1e21_V_per_m2": -12.7, "asymmetry": 0.05, "isotope": "139La", "quadrupole_coupling_size_MHz": 63.2, "highest_NQR_line_MHz": 13.5}, "Sc": {"Vzz_1e21_V_per_m2": -2.12, "asymmetry": 0.34, "isotope": "45Sc", "quadrupole_coupling_size_MHz": 11.3, "highest_NQR_line_MHz": 2.38}, "Ga": {"Vzz_1e21_V_per_m2": 1.66, "asymmetry": 0.24, "Vzz_axis": "along c", "isotope": "69Ga", "quadrupole_coupling_size_MHz": 6.88, "highest_NQR_line_MHz": 3.47}}}, "ground_state": {"method": "r²SCAN", "program": "dft", "energy_above_hull_meV_per_atom": 59, "magnetic_order": "none"}, "notes_on_the_results": {"notes": ["By Löwdin's projections, Ga's p orbital along the axis of Vzz holds 0.85 electrons, and the two across it 0.86 each on average. These counts move charge from anions to cations, so they compare only between sites with like neighbours, and to about 0.03 electron. In our tests an imbalance of under 0.2 electron followed the gradient poorly.", "At La1, La2 and Sc, a coarser mesh of k-points may change the gradient by up to a quarter, or by 0.04 × 10²¹ V/m² where it is small.", "Where the asymmetry is near 1, Vzz's sign and axis say little."]}, "run_times": {"this_property": ["r²SCAN single point with electric field gradients, 2 runs (8 atoms): 17 s (864 k-points) and 37 s (1,760 k-points) on 16 vCPUs (AMD EPYC).", "r²SCAN single point (8 atoms, 400 k-points): 15 s on 16 vCPUs (AMD EPYC).", "Together these used 18 vCPU-minutes."]}}